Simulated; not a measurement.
{"formula": "Pb2US4", "space_group": "Pbam", "property": "electric field gradients and quadrupole couplings", "method": {"name": "r²SCAN+rVV10", "program": "dft", "known_error": "In our tests on 74 crystals, none a known magnet or with a U, 83 quadrupole couplings lay typically 10% from the measured ones, but small ones can be far off, and in four salts with nearly degenerate d orbitals Fe's Mössbauer splittings were mostly 1.6 to 3 times too large."}, "notes": ["The gradients are for atoms at rest. Vzz is the tensor's principal value of largest size. A coupling is the size of eQVzz/h, for the isotope's tabulated quadrupole moment Q (Stone, IAEA, INDC(NDS)-0833, 2021). A site's number counts its element's sites in the structure's order.", "Spin–orbit coupling is left out, which can move the gradients at and beside Pb and U. In our tests it moved some heavy elements' by next to nothing, and Bi's in Bi₂Se₃ by over half.", "We haven't compared a gradient at Pb with measurement, so the known error doesn't cover it.", "The gradients are those of the magnetic state, whose order, uneven filling of the orbitals or slight distortion can give a site a gradient or an asymmetry that the structure's symmetry forbids. Where it makes a site's atoms differ, the largest is given. An NQR line leaves out the hyperfine field of that order, which would split it.", "The remaining notes are on the crystal's structure and ground state.", "A partly filled 5f shell has several states in r²SCAN, and a calculation can end in one that is up to 0.1 eV per atom above the lowest, with another gap and another ranking of the magnetic orders.", "The ground state's moments on uranium are the spins alone, without the orbital moments that spin–orbit coupling brings. The real moments on uranium, and their order, may be quite different, or they may vanish.", "r²SCAN puts the filled 5f levels of uranium too high and the empty ones too low, so the real gap may be much wider than r²SCAN's.", "The ground state's two gaps alone don't show whether spin–orbit coupling has inverted the bands.", "With spin–orbit coupling a gap in r²SCAN+rVV10 is usually too narrow, unless the bands are inverted, so it needn't be nearer the real one than the gap without.", "r²SCAN+rVV10 can choose the wrong magnetic order, or give one to a crystal that really has none."], "caution": "Some of these results are doubtful; see the notes after them.", "values": {"sites": {"Pb": {"Vzz_1e21_V_per_m2": 8.23, "asymmetry": 0.87}, "U": {"Vzz_1e21_V_per_m2": null}, "S1": {"Vzz_1e21_V_per_m2": 4.05, "asymmetry": 0.6, "Vzz_axis": "towards a neighbouring Pb", "isotope": "33S", "quadrupole_coupling_size_MHz": 6.8, "highest_NQR_line_MHz": 3.6}, "S2": {"Vzz_1e21_V_per_m2": -5.47, "asymmetry": 0.17, "Vzz_axis": "towards a neighbouring U", "isotope": "33S", "quadrupole_coupling_size_MHz": 9.19, "highest_NQR_line_MHz": 4.62}}}, "structure": {"cell": {"a": 7.285, "b": 12.284, "c": 4.144}, "sites": [["Pb", "4g", 0.1038, 0.3268, 0], ["U", "2b", 0, 0, 0.5], ["S", "4g", 0.2378, 0.0418, 0], ["S", "4h", 0.129, 0.7963, 0.5]], "relaxed_in": "r²SCAN+rVV10", "starting_structure": "a calculated one from the Alexandria database"}, "ground_state": {"method": "r²SCAN+rVV10", "program": "dft", "energy_above_hull_meV_per_atom": 33, "magnetic_order": "ferromagnetic", "kind_of_order_is_decided_in_this_method": false}, "notes_on_the_results": {"notes": ["In 10²¹ V/m², Vzz comes out as +4.21 (asymmetry 0.95) at U. That isn't given as a value, since the f shell may be partly filled, and this calculation can't be relied on for which of its orbitals are filled.", "By Löwdin's projections, S1's p orbital along the axis of Vzz holds 1.50 electrons, and the two across it 1.56 each on average; S2's p orbital along the axis of Vzz holds 1.60 electrons, and the two across it 1.51 each on average. These counts move charge from anions to cations, so they compare only between sites with like neighbours, and to about 0.03 electron. In our tests an imbalance of under 0.2 electron followed the gradient poorly.", "Where the asymmetry is near 1, Vzz's sign and axis say little.", "The remaining notes are on the crystal's structure and ground state.", "The magnetic order is undecided, since the lowest states are too close to rank with confidence.", "The gap depends on the order: in r²SCAN+rVV10 and on the same k-points, another state, with opposed spins and no net moment, has a gap that is 0.06 eV wider."]}, "run_times": {"this_property": ["r²SCAN+rVV10 single point with electric field gradients (14 atoms, 112 k-points, spin-polarised): 1.8 min on 16 vCPUs (Intel Xeon).", "r²SCAN+rVV10 single point (14 atoms, 112 k-points, spin-polarised): 2.2 min on 16 vCPUs (Intel Xeon).", "Together these used 64 vCPU-minutes."]}}